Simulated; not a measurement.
{"formula": "BaGdCl5", "space_group": "C2/c", "property": "lattice thermal conductivity", "of": {"temperature_K": 300}, "method": {"name": "the phonons' Boltzmann equation with three-phonon, four-phonon and isotope scattering but none by spins, and wave-like tunnelling between branches, on forces from r²SCAN+rVV10", "program": "The DFT code, phono3py 4.13 and FourPhonon 1.3, with our own scripts for the force constants", "known_error": "In our test of r²SCAN near 300 K on 7 crystals with such strongly damped phonons, it was typically a factor of 1.4 from the measured value, and mostly too low. None of those was a metal or a magnet, or held hydrogen."}, "notes": ["The crystal is taken as perfectly ordered, and any mixing of its elements on one kind of site, as in a solid solution, would usually lower the conductivity, and greatly if their masses differ widely.", "The conductivity is a mean over directions, for the perfect lattice as it is at 0 K, whether or not that survives to this temperature.", "The force constants were fitted to the forces in 100 randomly displaced supercells, with Born charges found by perturbation theory with PBEsol, on the crystal as relaxed in that.", "The forces are those of the ferromagnetic state that was calculated, at 0 K. Heat that the spins carry is left out, and so is their scattering of phonons. That scattering would lower the lattice's part, above all where the spins are disordered. In our test at 300 K, MnF₂, MnO and MnTe, and NiO and Fe₂O₃ with a U, came out at 0.7 to 1.4 times their measured conductivities, but Cr₂O₃ at 3.4 times.", "The strongest bonds set the cubic forces' share, which says little of a loosely held atom.", "The carriers' medians are weighted by the heat that each mode carries, and that of the free path needn't be the product of the other two. These medians follow whichever modes still carry the heat, so more scattering can raise them.", "Branches are counted from the lowest at each wavevector.", "The phonons' mesh has 594 wavevectors, and a listed mode's share of the heat is that of all its equivalent wavevectors together. The modes nearest Γ also stand for the longer waves that the mesh misses, so their shares, and those of the lowest frequencies, depend on the mesh. The four-phonon rates are sampled at random, so the lifetime and share of a mode that is scattered mostly that way can be far off.", "Tunnelling between branches is in the conductivity, and is left out of the shares of the heat and of the medians.", "An element's sites are numbered in the order in which the structure lists them.", "The heat capacity and the diffusivity too are the vibrations' alone.", "Wavevectors q are in the reciprocal axes of the conventional cell. After ≡ comes the shortest equivalent one.", "The remaining notes are on the crystal's structure and ground state.", "The gap of a halide in r²SCAN+rVV10 is typically 25 to 35% too narrow, by our tests.", "r²SCAN+rVV10 can choose the wrong magnetic order, or give one to a crystal that really has none."], "caution": "Some of these results are doubtful; see the notes after them.", "structure": {"cell": {"a": 5.503, "b": 19.169, "c": 6.802, "beta": 92.89}, "sites": [["Ba", "4e", 0, 0.1721, 0.25], ["Gd", "4e", 0, 0.4224, 0.25], ["Cl", "4e", 0, 0.8711, 0.25], ["Cl", "8f", 0.0074, 0.3108, 0.9959], ["Cl", "8f", 0.2453, 0.4678, 0.598]], "relaxed_in": "r²SCAN+rVV10", "starting_structure": "a calculated one from the Materials Project"}, "values": {"conductivity_W_per_m_K": 0.9, "conductivity_by_axis_W_per_m_K": {"a": 0.99, "b": 0.68, "c": 1.0}, "principal_conductivities_W_per_m_K": [0.68, 0.79, 1.2], "isotopically_pure_conductivity_W_per_m_K": 0.91, "conductivity_in_100_nm_grains_W_per_m_K": 0.81, "conductivity_by_axis_within_one_100_nm_grain_W_per_m_K": {"a": 0.93, "b": 0.6, "c": 0.9}, "frequency_below_which_heat_is_carried_in_100_nm_grains_cm-1": {"50%": 48, "90%": 164}, "percent_of_heat_by_the_lowest_three_branches_in_100_nm_grains": 49, "lattice_thermal_diffusivity_mm2_per_s": 0.59, "isochoric_heat_capacity_MJ_per_m3_K": 1.54, "heat_carriers": {"median_free_path_nm": 5.5, "median_speed_km_per_s": 1.9, "median_lifetime_ps": 2.8, "percent_of_heat_capacity_that_carries_half_the_heat": 1.5}, "frequency_below_which_heat_is_carried_cm-1": {"50%": 42, "90%": 153}, "percent_of_heat_by_frequency_cm-1": {"0 to 20": 15, "20 to 40": 32, "40 to 60": 19, "60 to 80": 12, "80 to 100": 6, "100 to 120": 3, "120 to 140": 2, "140 to 160": 2, "160 to 180": 3, "180 to 200": 2, "over 200": 4}, "percent_of_heat_by_branch": {"1": 14, "2": 26, "3": 15, "4": 9, "5": 5, "6": 4, "7 to 42": 28}, "modes_that_carry_the_most_heat": [{"branch": 3, "at": "q = (0, 0, 1/9)", "equivalent_wavevectors": 2, "frequency_cm-1": 21, "speed_km_per_s": 3.8, "lifetime_ps": 20, "percent_of_heat": 3.0}, {"branch": 3, "at": "q = (0, 1/3, 0)", "equivalent_wavevectors": 2, "frequency_cm-1": 24, "speed_km_per_s": 4.0, "lifetime_ps": 15, "percent_of_heat": 2.8}, {"branch": 2, "at": "q = (0, 0, 1/9)", "equivalent_wavevectors": 2, "frequency_cm-1": 14, "speed_km_per_s": 2.5, "lifetime_ps": 36, "percent_of_heat": 2.5}, {"branch": 3, "at": "q = (0, 1/3, 1/9)", "equivalent_wavevectors": 4, "frequency_cm-1": 30, "speed_km_per_s": 3.6, "lifetime_ps": 8.7, "percent_of_heat": 2.2}, {"branch": 2, "at": "q = (0, 1/3, 1/9)", "equivalent_wavevectors": 4, "frequency_cm-1": 17, "speed_km_per_s": 2.5, "lifetime_ps": 17, "percent_of_heat": 2.1}, {"branch": 2, "at": "q = (0, 1/3, 0)", "equivalent_wavevectors": 2, "frequency_cm-1": 12, "speed_km_per_s": 2.0, "lifetime_ps": 42, "percent_of_heat": 2.0}, {"branch": 2, "at": "q = (1/11, 1/3, −1/9)", "equivalent_wavevectors": 4, "frequency_cm-1": 22, "speed_km_per_s": 2.5, "lifetime_ps": 16, "percent_of_heat": 1.6}, {"branch": 4, "at": "q = (1/11, 1/3, 1/9)", "equivalent_wavevectors": 4, "frequency_cm-1": 41, "speed_km_per_s": 3.8, "lifetime_ps": 5.5, "percent_of_heat": 1.3}], "heat_capacity_weighted_anharmonic_linewidth_percent_of_frequency": 5.1, "cubic_forces_at_classical_thermal_displacements_percent_of_harmonic": 19, "four_phonon_percent_of_heat_carrying_phonons_scattering": 20, "tunnelling_percent_of_conductivity": 28}, "ground_state": {"method": "r²SCAN+rVV10", "program": "dft", "energy_above_hull_meV_per_atom": 0, "magnetic_order": "ferromagnetic", "kind_of_order_is_decided_in_this_method": false}, "notes_on_the_results": {"notes": ["The direction of the lowest principal value lies along b.", "The conductivity would be 22% higher without four-phonon scattering, and unchanged in the relaxation-time approximation.", "Our own correction for the longest sound waves, which phono3py's mesh samples poorly, gives 8% of the conductivity.", "The grains' walls are taken to scatter every phonon. The conductivity in grains includes 0.26 W/(m K) of tunnelling, which was calculated again with the walls' scattering added to the modes' widths. The values by axis within one grain include tunnelling.", "Tunnelling isn't calculated again for the mean values without four-phonon scattering and with one isotope of each element, but is held at 0.25 W/(m K).", "By the fitted force constants, the lowest optical mode at Γ is 29 cm⁻¹, with 42% of its kinetic energy on Ba, 42% on Cl (19% on Cl3 and 14% on Cl2) and 16% on Gd; and the lowest mode of the waves that double the cell, at the zone-boundary point q = (1, 0, 0) ≡ (0, 1, 0), is 16 cm⁻¹, with 66% of its kinetic energy on Ba and 32% on Cl (25% on Cl2). Under 40 cm⁻¹ the fit can be off by tens of cm⁻¹, and can hide a weak instability. A mode can be low because its atoms are heavy, so these shares needn't show which atom is held most loosely.", "At 300 K its phonons are strongly damped. Heat then also shifts their frequencies, which is left out, and can change the value by a third or more.", "A separate calculation of its harmonic spectrum, by frozen waves, found no imaginary mode at its own wavevectors.", "The remaining notes are on the crystal's structure and ground state.", "The magnetic order is undecided, since the lowest states are too close to rank with confidence."]}, "run_times": {"this_property": ["Drawing of randomly displaced supercells: 2 s on 4 vCPUs (AMD EPYC).", "r²SCAN+rVV10 single point, 104 runs (spin-polarised): from 7 s (42 atoms, 2 k-points) to 48 s (70 atoms, 6 k-points) on 16 vCPUs, summing to 34 min.", "PBEsol single point (14 atoms, 36 k-points, spin-polarised): 22 s on 4 vCPUs (AMD EPYC).", "PBEsol single point (14 atoms, 135 k-points, spin-polarised): 9 s on 16 vCPUs (AMD EPYC).", "PBEsol relaxation (14 atoms, 36 k-points, spin-polarised, 5 steps): 12 s on 16 vCPUs (AMD EPYC).", "PBEsol single point with band energies, 2 runs (14 atoms, 135 k-points, spin-polarised): 19 s (bands at 27 k-points) and 31 s (bands at 86 k-points) on 16 vCPUs (AMD EPYC).", "PBEsol DFPT permittivity and Born charges with their ground state (14 atoms, 40 k-points, further k-points of its own for the field's response, spin-polarised): 50 s on 16 vCPUs (AMD EPYC).", "phono3py and FourPhonon, phonon Boltzmann transport with three-phonon scattering and randomly sampled four-phonon processes, after a fit of force constants to given forces (14 atoms, 594 three-phonon q-points): 8.1 min on 16 vCPUs (AMD EPYC).", "Together these used 12 vCPU-hours."]}}